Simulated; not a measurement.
{"film": "amorphous In–Ga–Zn oxide (In:Ga:Zn = 4:1:1)", "defect": "an oxygen vacancy", "method": "Plane-wave PAW DFT in VASP 6.6.1, with the potentials In_d, Ga_d_GW, Zn, O and H, at 450 eV, in a periodic amorphous cell of about 72 metal atoms, made self-consistent at the one k-point (¼, ¼, ¼). Each run begins with a rough one in PBEsol, which in a charged cell gives a BRMIX warning, as it starts from neutral atoms. Every run is a single point at a structure that r²SCAN relaxed in our DFT code, in a cell that a learned potential had quenched. A defect's structure is a minimum from a search about one site. It needn't be the lowest there, nor its charge the stable one. The cell has one defect for about 100 O, and a uniform background cancels any charge. Its O are matched to the perfect film's by the least movement, which also names any vacant site, and a distance from the defect is from the nearest of that site and its H. The O K edge is the absorption of X-rays by one O's 1s electron, in the dipole approximation, as the mean of three polarisations. The cell is made self-consistent, without spin, with a whole 1s electron or half of one taken from that O and from the cell, in the meta-GGA r²SCAN or LAK. With that density held, the empty levels are found at four special k-points. A line's energy is its level, plus the cost in total energy of the whole hole in the same functional, plus one constant for each method, which puts crystalline ZnO's highest peak at 537.6 eV, the median of seven published spectra, which span 1.1 eV. Lines are Gaussians, 1 eV wide at half height, and there are no vibrations or excitations of a second electron. Everything is for 528 to 548 eV. The edge is where the cross-section first reaches 0.25 Mb, the mean energy is weighted by it, and a peak is a maximum that stands out by 3% of the highest. An initial-state shift is the depth of r²SCAN's 1s level with no hole, less the mean in the perfect cell. For that, the levels of the half of the atoms that lie furthest from the defect are aligned with the perfect cell's. The O is the hydroxyl's, or at a vacancy the one within 4 Å whose level the vacancy changes most, up or down. It's compared with the O at the same site of the perfect film. A film's spectrum would be the mean over all its O. In, Ga and Zn count as bonded to O within 2.65, 2.35 and 2.5 Å, and to H within 2.45, 2.2 and 2.25, and H to O within 1.3.", "film's_making": "The film is modelled by 7 cubic, periodic and stoichiometric cells of 174 atoms, with no surface and no hydrogen of their own. A learned potential cooled each from a melt, at 10 K/ps from 1,900 to 700 K, at no pressure. 1 more of this film's cells was dropped for beginning to crystallise. r²SCAN relaxed the cells to zero pressure, though a cube keeps a shear stress of about 1 GPa, and aged them: it put a vacancy (neutral, and +2) or a proton at each O, or a hydride beside each metal atom, relaxed, undid that and relaxed again, and kept any form that was over 0.04 eV lower with no O–O or metal–metal bond. A wider search can still find lower ones. A sputtered or ALD film isn't made so, and its structure may differ.", "known_errors": "At three sites in r²SCAN with a whole hole, a 3×3×3 mesh in place of the four k-points changed the cross-section by 1% on average, and moved the edge and peaks by at most 0.1 eV, though a faint peak can come or go. No larger cell was tried, and no second code has repeated a spectrum.", "lab_check": "Six measured peaks of crystalline β-Ga₂O₃, In₂O₃ and Mg(OH)₂ were compared with our nearest ones. On the scale that we had fixed beforehand, from the highest peaks of ZnO and MgO, r²SCAN's with a whole hole were 1.0 eV off on average, or 30% of the peaks' spacing, which misses our bar of 15%. That matched different peaks of MgO, so after seeing the spectra we set the scale here on ZnO alone. On it the miss is 0.5 eV (15%) with a whole hole in either functional, which is no fresh test. Half a hole does as well on the oxides, but gives no separate first peak in the hydroxide. The heights weren't checked, and we found no measured spectrum of a film like these or of a defect.", "series": "O K edges: oxygen vacancies in amorphous In–Ga–Zn oxide (In:Ga:Zn = 4:1:1)", "cell": {"name": "cell 1, site 140", "atoms_with_no_defect": "In48 Ga12 Zn12 O102", "side_Å": 13.16, "film's_density_g/cm³": 6.37}, "charge": "0", "metals_about_the_vacant_site_in_the_perfect_film": "InGa2", "atoms_within_4_Å_of_the_defect_or_described_below,_by_their_numbers_in_this_cell,_xyz_in_Å": "the vacant site: 0.00 0.00 0.00; Ga 50: -0.06 -0.81 -1.16; O 159: -1.66 0.08 -0.40; In 5: 1.82 -0.19 0.61; Ga 51: -0.95 1.72 0.36; O 111: 0.55 -0.39 2.38; O 169: 1.82 1.91 0.94; O 88: -0.12 2.64 -1.01; O 115: -0.40 -2.66 -1.01; O 161: 0.15 -0.29 -2.97; O 158: -0.99 2.20 2.15; O 114: -1.92 -2.46 1.57; In 15: -3.33 -0.92 0.69; O 97: 2.56 -2.47 0.57; In 9: -0.32 -2.14 2.88; O 96: -2.61 2.59 -0.11; O 139: 2.34 -1.97 -2.19; In 28: 0.40 1.29 3.62; In 17: -3.16 1.39 -1.76; O 103: 3.91 -0.09 -0.09", "about_this_form": ["In r²SCAN this form's highest filled level lies 0.3 to 0.7 eV under the conduction edge. "], "O": "atom 159", "is": "the most changed O within 4 Å", "neighbours_(and_how_many_O_each_metal_has)": "Ga at 1.94 Å (4 O), Ga at 1.98 Å (3 O), In at 2.23 Å (6 O), In at 2.41 Å (5 O)", "from_the_defect_Å": 1.71, "in_the_perfect_film": "Ga at 1.85 Å (4 O), In at 2.15 Å (6 O), In at 2.20 Å (5 O), In at 2.54 Å (6 O)", "moved_from_there_Å": 1.42, "initial-state_shift_in_r²SCAN_eV": 1.01, "of_which_the_change_from_the_perfect_film_eV": 0.81, "absorption_in_the_perfect_film": {"cross-section_in_Mb_at_every_0.5_eV_from_528_eV": {"r²SCAN, whole hole": "0.00 0.00 0.00 0.00 0.00 0.03 0.09 0.17 0.32 0.55 0.79 0.88 0.82 0.75 0.71 0.63 0.60 0.59 0.53 0.60 0.85 1.00 0.97 0.90 0.82 0.68 0.59 0.53 0.46 0.37 0.32 0.32 0.31 0.31 0.28 0.26 0.26 0.25 0.22 0.21 0.25", "r²SCAN, half a hole": "0.00 0.00 0.00 0.00 0.02 0.06 0.13 0.22 0.36 0.58 0.80 0.87 0.84 0.82 0.74 0.69 0.67 0.57 0.52 0.66 0.91 1.09 1.16 1.16 1.08 0.98 0.83 0.70 0.58 0.47 0.43 0.42 0.43 0.40 0.34 0.33 0.30 0.26 0.24 0.26 0.31", "LAK, whole hole": "0.00 0.00 0.00 0.00 0.01 0.04 0.10 0.19 0.34 0.56 0.76 0.83 0.77 0.73 0.70 0.64 0.60 0.56 0.49 0.58 0.82 0.94 0.92 0.87 0.79 0.66 0.58 0.52 0.46 0.39 0.33 0.32 0.31 0.30 0.28 0.26 0.26 0.24 0.22 0.21 0.25"}, "peaks_in_eV_(and_Mb)": {"r²SCAN, whole hole": "533.5 (0.88), 538.6 (1.00)", "r²SCAN, half a hole": "533.4 (0.87), 539.2 (1.16)", "LAK, whole hole": "533.4 (0.83), 538.6 (0.94)"}, "edge_eV": {"r²SCAN, whole hole": 531.8, "r²SCAN, half a hole": 531.64, "LAK, whole hole": 531.74}, "mean_energy_eV": {"r²SCAN, whole hole": 538.37, "r²SCAN, half a hole": 538.63, "LAK, whole hole": 538.36}}, "absorption_with_the_defect": {"cross-section_in_Mb_at_every_0.5_eV_from_528_eV": {"r²SCAN, whole hole": "0.00 0.00 0.00 0.00 0.00 0.01 0.04 0.13 0.26 0.48 0.84 1.13 1.08 0.92 0.80 0.64 0.64 0.85 0.97 0.85 0.72 0.69 0.67 0.63 0.58 0.53 0.47 0.46 0.43 0.34 0.25 0.22 0.22 0.25 0.28 0.29 0.28 0.27 0.28 0.30 0.31", "r²SCAN, half a hole": "0.00 0.00 0.00 0.00 0.01 0.04 0.11 0.19 0.28 0.45 0.81 1.16 1.17 1.07 0.86 0.67 0.70 0.96 1.16 1.05 0.89 0.87 0.87 0.82 0.78 0.71 0.67 0.65 0.54 0.39 0.30 0.27 0.29 0.32 0.33 0.32 0.30 0.31 0.32 0.32 0.34", "LAK, whole hole": "0.00 0.00 0.00 0.00 0.00 0.01 0.06 0.15 0.28 0.53 0.88 1.11 1.02 0.89 0.79 0.62 0.62 0.81 0.90 0.79 0.67 0.64 0.62 0.59 0.56 0.51 0.46 0.44 0.43 0.35 0.26 0.22 0.22 0.25 0.29 0.29 0.28 0.27 0.28 0.30 0.30"}, "peaks_in_eV_(and_Mb)": {"r²SCAN, whole hole": "533.6 (1.16), 536.9 (0.97)", "r²SCAN, half a hole": "533.7 (1.20), 537.0 (1.16)", "LAK, whole hole": "533.6 (1.12), 536.9 (0.91)"}, "edge_eV": {"r²SCAN, whole hole": 531.98, "r²SCAN, half a hole": 531.84, "LAK, whole hole": 531.91}, "mean_energy_eV": {"r²SCAN, whole hole": 538.1, "r²SCAN, half a hole": 538.25, "LAK, whole hole": 538.07}}, "change_from_the_perfect_film_eV": {"edge": {"r²SCAN, whole hole": 0.18, "r²SCAN, half a hole": 0.2, "LAK, whole hole": 0.17}, "mean energy": {"r²SCAN, whole hole": -0.27, "r²SCAN, half a hole": -0.38, "LAK, whole hole": -0.29}}, "run_times": ["r²SCAN ground state, with core levels and field gradients, in VASP, 2 runs (173 to 174 atoms): 475 to 617 s each on 16 vCPUs (Intel Xeon).", "r²SCAN single point with a core hole, and its absorption at that density, in VASP, 2 runs (173 to 174 atoms): 2,072 to 2,475 s each on 16 vCPUs (AMD EPYC, Intel Xeon).", "r²SCAN single point with half a core hole, and its absorption at that density, in VASP, 2 runs (173 to 174 atoms): 1,872 to 2,494 s each on 16 vCPUs (AMD EPYC).", "LAK single point with a core hole, and its absorption at that density, in VASP, 2 runs (173 to 174 atoms): 2,079 to 3,307 s each on 16 vCPUs (AMD EPYC, Intel Xeon).", "LAK ground state, with core levels and field gradients, in VASP, 2 runs (173 to 174 atoms): 709 to 956 s each on 16 vCPUs (AMD EPYC, Intel Xeon)."]}